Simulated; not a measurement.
{"formula": "MgCoRhAl", "space_group": "F-43m", "property": "orbital make-up of the electronic states", "method": {"name": "r²SCAN, with Löwdin's projections of the states", "program": "our DFT code", "known_error": "In our tests on 61 crystals, our DFT code and VASP agreed within 0.05 eV on a centre and 1 point on a share nine times in ten, but another choice of orbitals often changes a share by 10 to 60% of itself, and typically moves a centre by 0.1 eV, or by 0.3 for an early metal's d and 0.7 for a metal's p."}, "notes": ["Our DFT code projects the states on free atoms' orbitals, made orthogonal by Löwdin's method, and our own script averages over energy, so counts and shares are approximate.", "A shell's centre is the mean energy of the middle 80% of its filled states, over all its element's atoms, and its marks are the means around their 10% and 90% points. Its count includes its share of the bonds, so a formally empty shell has one too.", "Energies are from the Fermi level, and states are counted down to −12 eV, or −17 for Al 3p. A shell may have gaps between its marks, so its centre is a mean and needn't be a level. Weight in a distant band can pull a mark far out, and the centre too.", "Densities of states are of both spins, and are converged to about 5%, except beside narrow peaks and in dips. Those at the Fermi level are averaged over about 0.1 eV, so beside a steep edge they take in its tail.", "The rest of the states lies in shells that aren't named, such as most elements' outer s, or in no orbital, as between the atoms. Most metals' empty p shells aren't projected on, so their neighbours' counts and shares take in part of that weight.", "The remaining notes are on the crystal's structure and ground state.", "r²SCAN puts the magnetic metals Cr, Fe and Co too low in energy beside many of their compounds, so one that has been made can seem unstable, most of all where that element is among its competing phases.", "r²SCAN can give a metal moments that are too large, or that the real one lacks, and can choose the wrong order."], "structure": {"cell": {"a": 5.981}, "sites": [["Mg", "4a", 0, 0, 0], ["Co", "4c", 0.25, 0.25, 0.25], ["Rh", "4d", 0.75, 0.75, 0.75], ["Al", "4b", 0.5, 0.5, 0.5]], "relaxed_in": "r²SCAN", "starting_structure": "a calculated one from the Open Quantum Materials Database"}, "values": {"filled_shells": {"Co 3d": {"electrons_per_atom": 8.0, "centre_eV": -1.71, "lower_mark_eV": -3.4, "upper_mark_eV": -0.7}, "Rh 4d": {"electrons_per_atom": 8.7, "centre_eV": -2.65, "lower_mark_eV": -4.4, "upper_mark_eV": -1.2}, "Al 3p": {"electrons_per_atom": 2.6, "centre_eV": -3.35, "lower_mark_eV": -5.9, "upper_mark_eV": -0.7}}, "states_at_the_fermi_level_per_eV_per_atom": 0.27, "mean_states_per_eV_per_atom_in_ranges_from_the_fermi_level": {"−1.5 to 0 eV": 1.0, "−0.3 to 0 eV": 0.32, "0 to 0.3 eV": 0.25, "0 to 1.5 eV": 0.39}, "shares_at_the_fermi_level_percent": {"Co 3d": 37, "Al 3p": 24, "Rh 4d": 18, "the rest": 20}, "states_at_the_fermi_level_per_eV_per_atom_of_its_element": {"Co 3d": 0.4, "Rh 4d": 0.2, "Al 3p": 0.26}}, "ground_state": {"method": "r²SCAN", "program": "our DFT code", "energy_above_hull_meV_per_atom": 106, "magnetic_order": "antiferromagnetic"}, "notes_on_the_results": {"notes": ["Within 1.5 eV of the Fermi level the density of states, per eV and atom and averaged over about 0.1 eV, is highest (2.09) at the lower end of that range. Within 1.5 eV of the Fermi level it is lowest (0.25) at +0.20 eV."]}, "run_times": {"this_property": ["Our DFT code, r²SCAN single point with density of states (8 atoms, 10×10×10 k-mesh, 18×18×18 k-mesh for the density of states, spin-polarised): 46 s on 16 vCPUs (AMD EPYC)."]}}